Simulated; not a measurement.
{"formula": "Li3NiCoMnO6", "space_group": "C2", "property": "the optical frequencies, with the atoms that move in each", "method": {"name": "lattice dynamics at Γ, starting from the crystal as relaxed in revPBE+D3", "program": "our DFT code", "run_in": "revPBE+D3", "as_run": ["Our DFT code calculated the vibrations at Γ by perturbation theory in revPBE+D3, for the relaxed crystal, in its magnetic order and averaged over that order's domains."], "in_general": "The harmonic frequencies at the zone centre of the primitive cell are calculated in the ground state's own method and magnetic order, for a metal or an insulator. They leave out the longitudinal shift, anharmonicity and the rest of the zone, so they can't show that a crystal is stable. Against 15 or more crystals' measurements, r²SCAN's and HSE06's highest frequency was typically 2 or 3% off, more if soft. Our DFT code gives the force constants, or VASP the forces on displaced atoms, from which our own scripts take them. The scripts impose the crystal's symmetry and the acoustic sum rule, and find the modes.", "caveats": ["The real crystal has Ni, Co and Mn mixed on one site. This is an ordered model of it."]}, "notes": ["Our DFT code calculated the vibrations at Γ by perturbation theory in revPBE+D3, for the relaxed crystal, in its magnetic order and averaged over that order's domains."], "values": {"lowest_optical_vibration_at_Γ_in_cm⁻¹": 182, "highest_vibration_at_Γ_without_the_longitudinal_shift_in_cm⁻¹": 584}, "structure": {"cell": {"a": 4.939, "b": 8.577, "c": 4.962, "beta": 109.51}, "sites": [["Li", "2a", 0, 0, 0], ["Li", "2a", 0, 0.3286, 0], ["Li", "2a", 0, 0.6698, 0], ["Ni", "2b", 0, 0.1648, 0.5], ["Co", "2b", 0, 0.8323, 0.5], ["Mn", "2b", 0, 0.4992, 0.5], ["O", "4c", 0.2262, 0.6649, 0.7312], ["O", "4c", 0.2469, 0.4899, 0.272], ["O", "4c", 0.2494, 0.3416, 0.7266]], "relaxed_in": "revPBE+D3", "starting_structure": "a calculated one from the Materials Project"}, "notes_on_the_results": {"notes": ["Optical vibrations at Γ in cm⁻¹, each with the element that has the largest share of its kinetic energy: 182 (66% Ni), 237 (80% Li), 250 (83% Li), 254 (28% Mn), 256 (42% Ni), 267 (51% Ni), 303 (32% Mn), 308 (42% Mn), 329 (85% Li), 347 (78% Li), 359 (89% Li), 379 (63% O), 385 (66% O), 389 (59% Li), 390 (63% Li), 395 (66% O), 413 (67% Li), 431 (55% O), 442 (87% O), 442 (86% O), 458 (82% O), 472 (76% O), 473 (88% O), 483 (71% O), 488 (57% O), 501 (97% O), 505 (86% O), 515 (94% O), 525 (75% O), 526 (81% O), 544 (37% O), 546 (99% O), 584 (100% O). In a polar crystal these are the transverse frequencies.", "Each element's frequency in cm⁻¹, if one of its atoms moved in every primitive cell, all in step, with the other atoms held, as a root mean square over sites and directions: Li 362, Ni 246, Co 345, Mn 332 and O 455. The root mean square of all the frequencies at Γ, with the three acoustic ones as zero, is 401 cm⁻¹."]}, "run_times": {"this_calculation": ["Our DFT code, revPBE+D3 DFPT Γ-point phonons with their ground state (24 atoms, 120 k-points, spin-polarised): 49 min on 16 vCPUs (AMD EPYC)."]}}